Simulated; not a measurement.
{"formula": "In2TiF6", "space_group": "P-3m1", "property": "large polarons", "method": {"name": "r²SCAN+U (U = 1.4 eV on Ti), by Fröhlich's model and Feynman's solution of it, from the band masses, the Born charges and the vibrations at Γ", "program": "dft", "known_error": "In our tests on six simple semiconductors and halides, the electrons' coupling lay within 20% of the value that follows from measurements in five (listed by Devreese, arXiv:cond-mat/0004497) and was half of it in CuCl (whose measured phonon we took from memory), and holes, edges of d or f bands and compounds of Pb, Bi or Po weren't tested."}, "notes": ["The remaining notes are on the crystal's structure and ground state.", "In our tests on five chlorides and bromides, the gap in r²SCAN with a U was up to 1.5 eV too narrow. We have tested no fluoride, whose gap may be several eV too narrow."], "caution": "Some of these results are doubtful; see the notes after them.", "values": {"electron_frohlich_coupling": null, "electron_polaron_binding_meV": null, "electron_polaron_mass_m_e": null, "hole_frohlich_coupling": null, "hole_polaron_binding_meV": null, "hole_polaron_mass_m_e": null, "mean_longitudinal_polar_phonon_meV": null}, "structure": {"cell": {"a": 5.934, "c": 4.759}, "sites": [["In", "2d", "1/3", "2/3", 0.3719], ["Ti", "1a", 0, 0, 0], ["F", "6i", 0.151, 0.849, 0.7764]], "relaxed_in": "r²SCAN+U (U = 1.4 eV on Ti)", "starting_structure": "a calculated one, made by putting other elements into a structure from the Materials Project or the Crystallography Open Database and relaxing it with the learned potential PET-OMat"}, "ground_state": {"method": "r²SCAN+U", "program": "dft", "energy_above_hull_meV_per_atom": 41, "magnetic_order": "none"}, "notes_on_the_results": {"notes": ["A vibration at Γ is imaginary, at 32i cm⁻¹, so the crystal would distort. That vibration's kinetic energy is 52% F and 40% In. The model can't be solved with that vibration. ε∞, which doesn't depend on the vibrations, is 3.70.", "The remaining notes are on the crystal's structure and ground state.", "Another structure of this formula, one from Alexandria in space group C2/m, lies 24 meV per atom below the crystal."]}, "run_times": {"this_property": ["r²SCAN+U DFPT Γ-point phonons, permittivity and Born charges with their ground state (9 atoms, 150 k-points, further k-points of its own for the field's response): 35 s on 16 vCPUs (AMD EPYC).", "r²SCAN+U single point with band energies, 7 runs (9 atoms, 384 k-points): from 8 s (bands at 5 k-points) to 16 s (bands at 56 k-points) on 4 vCPUs (AMD EPYC), summing to 76 s.", "Together these used 14 vCPU-minutes."]}}